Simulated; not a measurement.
{"formula": "Ca2YNpO6", "space_group": "R3", "property": "effective masses", "method": {"name": "r²SCAN without spin–orbit coupling or phonons, as the bare bands' conductivity masses, averaged over each edge's carriers at 300 K", "program": "The DFT code and BoltzTraP2 26.3.1"}, "notes": ["A carrier's mass is the harmonic mean over directions.", "The distance to the next band is the least at one k-point, among the states within 0.1 eV of the edge.", "The masses are averaged over magnetic domains.", "A density-of-states mass is that of one band with both spins which would hold as many carriers.", "The moments are held in their order, which a real crystal may have lost at 300 K. Another order, even of nearly the same energy, can halve or double a heavy mass.", "In reality an actinide's 5f bands are much changed by spin–orbit coupling and by correlation, which are left out, so the figures for any edge that is made of them are only a rough guide.", "Coordinates of k are in the reciprocal axes of the conventional cell.", "The remaining notes are on the crystal's structure and ground state.", "A partly filled 5f shell has several states in r²SCAN, and a calculation can end in one that is up to 0.1 eV per atom above the lowest, with another gap and another ranking of the magnetic orders.", "The ground state's moments on neptunium are the spins alone, without the orbital moments that spin–orbit coupling brings. The real moments on neptunium, and their order, may be quite different, or they may vanish.", "r²SCAN puts the filled 5f levels of neptunium too high and the empty ones too low, so the real gap may be much wider than r²SCAN's, as it was by 1.5 to 2 eV in our tests of three dioxides.", "With spin–orbit coupling a gap in r²SCAN is usually too narrow, so it needn't be nearer the real one than the gap without.", "r²SCAN can choose the wrong magnetic order, or give one to a crystal that really has none."], "caution": "Some of these results are doubtful; see the notes after them.", "structure": {"cell": {"a": 5.818, "c": 14.92}, "sites": [["Ca", "3a", 0, 0, 0], ["Ca", "3a", 0, 0, 0.4962], ["Y", "3a", 0, 0, 0.2189], ["Np", "3a", 0, 0, 0.7142], ["O", "9b", 0.0566, 0.3472, 0.7837], ["O", "9b", 0.0639, 0.6965, 0.2881]], "relaxed_in": "r²SCAN", "starting_structure": "a calculated one from the Alexandria database"}, "values": {"electron_mass_mₑ": 16, "electron_masses_by_direction_mₑ": {"in the ab plane": 15, "along c": 16}, "electron_density_of_states_mass_mₑ": 9.5, "effective_density_of_conduction_states_at_300_K_per_cm3": 7.3e+20, "conduction_bottom_at": "near k = (0.45, −0.09, 0.56)", "distance_to_the_next_conduction_band_of_its_spin_eV": 0.01, "distance_to_the_conduction_bottom_of_the_other_spin_eV": 0.5, "hole_mass_mₑ": 36, "hole_masses_by_direction_mₑ": {"in the ab plane": 38, "along c": 31}, "hole_density_of_states_mass_mₑ": 16, "effective_density_of_valence_states_at_300_K_per_cm3": 1.5e+21, "valence_top_at": "near k = (0.42, −0.18, 0.78)", "distance_to_the_next_valence_band_of_its_spin_eV": 0.47, "distance_to_the_valence_top_of_the_other_spin_eV": 1.95}, "ground_state": {"method": "r²SCAN", "program": "dft", "energy_above_hull_meV_per_atom": 50, "magnetic_order": "ferromagnetic", "kind_of_order_is_decided_in_this_method": false}, "notes_on_the_results": {"notes": ["The valence band comes within 0.02 eV of its top at a point near k = (0.45, −0.09, 0.56) too.", "HSE06 puts the conduction bottom at zone-boundary point k = (0, 0, 1.5), so the electrons' masses may differ from these.", "HSE06 puts the valence top at zone-boundary point k = (0.5, 0, 0.5), so the holes' masses may differ from these.", "The gap of these bands, 1.14 eV, is well under HSE06's, 3.16, so their edges may be other states than the real ones, or have other shapes.", "The remaining notes are on the crystal's structure and ground state.", "The magnetic order is undecided, since the lowest states are too close to rank with confidence.", "A distortion to a lower symmetry strains the crystal by up to 0.4% and shifts atoms by up to 0.02 Å, which is averaged out in the structure that is given."], "on_the_method": {"known_error": "We have no test on magnets or on bands as narrow as its electrons' and holes', whose masses depend strongly on the functional, and whose real carriers often hop as small polarons."}}, "run_times": {"this_property": ["r²SCAN single point with band energies, 5 runs (10 atoms, 294 k-points, spin-polarised): from 61 s (bands at 2 k-points) to 2.2 min (bands at 320 k-points) on 16 vCPUs (Intel Xeon), summing to 7.5 min.", "BoltzTraP2, band interpolation and Boltzmann transport (10 atoms, 5 bands, 422 irreducible k-points): 6 s on 4 vCPUs (AMD EPYC).", "Together these used 2.0 vCPU-hours."]}}